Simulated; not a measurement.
{"formula": "Ba4PtO6", "space_group": "R-3c", "property": "refractive index and optical absorption", "method": {"name": "r²SCAN by independent particles, moved to HSE06's gap, without excitons, local fields, phonons or spin–orbit coupling", "program": "dft", "known_error": "In our tests on 54 crystals with direct gaps over 1.2 eV, it missed the refractive index measured below the gap by 3% on average, while Abbe numbers were about a quarter too high, and absorption near the edge was often only half the measured."}, "notes": ["If p, d or f levels of Pt form a band edge, spin–orbit coupling mixes them, which can brighten a weak or forbidden transition, though not one that parity forbids, and can shrink the spread between polarisations.", "If this gap lies between the filled and the empty d levels of Pt, excitations within that shell can absorb light far below it.", "The onsets share the error of HSE06's gap. We have no test on such crystals, and in our tests on nine compounds of Pd, Pt or Ir without moments, none an oxide, fluoride or chloride, HSE06 missed the measured gap by 0.3 eV on average, either way.", "The remaining notes are on the crystal's structure and ground state.", "In our tests on compounds of Rh, Ir, Pd, Pt or Au with oxygen or a halogen, the gap in r²SCAN was typically 30 to 50% narrower than HSE06's, which may itself be too wide."], "values": {"refractive_index_at_long_wavelengths": 2.09, "electronic_permittivity": 4.39, "refractive_index_at_589_nm": 2.16, "refractive_index_at_589_nm_by_polarisation": {"across c": 2.15, "along c": 2.18}, "birefringence_at_long_wavelengths": 0.026, "birefringence_at_589_nm": 0.03, "abbe_number": 24, "onset_of_direct_absorption_at_1_per_μm_eV": 3.69, "onset_above_band_gap_eV": 0.3, "onset_of_direct_absorption_at_10_per_μm_eV": 4.76, "direct_absorption_at_589_nm_per_μm": 0, "efficiency_of_an_ideal_solar_cell_0.5_μm_thick_by_direct_absorption_percent": 0.6}, "structure": {"cell": {"a": 10.244, "c": 12.706}, "sites": [["Ba", "6a", 0, 0, 0.25], ["Ba", "18e", 0.3689, 0, 0.25], ["Pt", "6b", 0, 0, 0], ["O", "36f", 0.0217, 0.1769, 0.4057]], "relaxed_in": "r²SCAN", "starting_structure": "a measured one from the Crystallography Open Database"}, "ground_state": {"method": "r²SCAN", "program": "dft", "energy_above_hull_meV_per_atom": 0, "magnetic_order": "none"}, "notes_on_the_results": {"notes": ["Every transition is moved up by 1.23 eV, which makes the least direct gap 3.54 eV, as in HSE06. The band gap in HSE06 is 3.39 eV, and without phonons nothing is absorbed between the two.", "The transition across r²SCAN's least direct gap, at Γ, is forbidden or nearly so: its Kane energy 2|p|²/m is under 0.01 eV. The first transition at that point whose mean Kane energy is 1 eV or more lies 1.52 eV higher.", "Some polarisation reaches 1 per μm at 3.60 eV, and at 3.70 eV all of them do, a spread of 0.09 eV. By axis, it is first reached at 3.70 eV across c and 3.60 eV along c. In between, the strongest absorption falls back to 1.1 per μm, at 3.68 eV.", "Up to 11 eV, the mean ε₂, smoothed, has peaks of 0.77 at 4.2 eV, 4.4 at 5.3 eV, 9.1 at 6.9 eV and 4.7 at 9.8 eV."]}, "run_times": {"this_property": ["HSE06 single point with band energies (22 atoms, 32 k-points, bands at 2 k-points): 28 s on 16 vCPUs (AMD EPYC).", "r²SCAN single point with independent-particle optics, 2 runs (22 atoms, 54 k-points): 27 s (1 k-point for the optics, 84 empty bands) and 33 min (127 empty bands) on 4 vCPUs (AMD EPYC).", "Together these used 2.4 vCPU-hours."]}}